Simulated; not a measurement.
{"formula": "Sr2VWO6", "space_group": "Fm-3m", "property": "phonon spectrum", "method": {"name": "harmonic phonons by finite displacements in r²SCAN+U", "program": "Our DFT code for the forces and phonopy 4.13 for the interpolation, with our own scripts for the force constants and sums", "known_error": "In our tests of r²SCAN, 11 of 136 crystals with a measured structure had an imaginary mode, and in 7 crystals whose lowest mode was at 20i to 73i cm⁻¹, VASP's lay within 9 cm⁻¹ of it."}, "notes": ["The force constants are from frozen waves at 4 distinct wavevectors, on a superlattice that is at least 11 Å across.", "Its magnetic state has less symmetry than its space group, as has any distortion that comes with it, which can split modes, and where it makes two kinds of one named point, the softer is listed.", "The LO–TO splitting is from Born charges and ε∞ found by perturbation theory in our DFT code with PBEsol+U, on the crystal as relaxed in PBEsol+U, with a U of 2.4 eV on V and 6.2 eV on W, so the longitudinal modes and the highest frequency are less sure than the rest.", "The zone's boundary is listed only where a wave doubles the cell.", "The dispersion's lines are in the reciprocal axes of the conventional cell, and run from Γ up to the wave that doubles the primitive cell. A point with * is interpolated, which is least sure for the lowest branches, and can make a real mode imaginary. At ζ = 0 the longitudinal modes have their shift for that direction. The moments make some equivalent directions unlike. Each line is only one of those, and its indices don't say which.", "A negative frequency is an imaginary one.", "The values leave out spin–orbit coupling.", "The remaining notes are on the crystal's structure and ground state.", "In our tests on oxides, the gap in r²SCAN with a U missed measured ones by 0.5 eV on average, and was about as often too wide as too narrow.", "r²SCAN+U can choose the wrong magnetic order, or give one to a crystal that really has none."], "caution": "Some of these results are doubtful; see the notes after them.", "values": {"has_imaginary_modes": true, "most_imaginary_frequency_cm-1": -100, "most_imaginary_at": "Γ", "highest_frequency_cm-1": 772, "optical_frequencies_at_gamma_cm-1": [-100, -94, -94, 113, 113, 115, 120, 120, 120, 276, 276, 292, 298, 298, 300, 357, 357, 365, 430, 434, 434, 645, 645, 649, 662, 679, 769], "frequencies_at_zone_boundary_cm-1": {"X": [-83, 89, 89, 91, 91, 91, 125, 125, 146, 162, 237, 237, 243, 243, 265, 311, 328, 328, 367, 367, 393, 393, 451, 465, 636, 636, 636, 671, 720, 754], "L": [84, 84, 93, 103, 104, 126, 135, 137, 146, 154, 168, 171, 206, 280, 282, 292, 312, 320, 357, 363, 411, 415, 437, 448, 641, 646, 679, 690, 715, 763]}, "dispersion_cm-1": {"(ζ, 0, 0)": {"ζ = 0": [-100, -94, -94, 0, 0, 0, 113, 115, 120, 120, 121, 137, 276, 277, 292, 298, 301, 318, 357, 365, 396, 430, 434, 434, 645, 649, 662, 679, 696, 769], "ζ = 1/2*": [-84, 64, 65, 106, 107, 107, 116, 117, 117, 127, 134, 150, 272, 283, 284, 288, 317, 318, 350, 354, 420, 428, 428, 444, 642, 644, 648, 680, 711, 758], "ζ = 1": [-71, 89, 90, 90, 91, 93, 126, 126, 146, 160, 222, 237, 244, 247, 267, 299, 345, 346, 367, 367, 386, 395, 454, 461, 637, 639, 640, 684, 717, 743]}, "(ζ, ζ, 0)": {"ζ = 0": [-100, -94, -94, 0, 0, 0, 113, 115, 120, 120, 121, 137, 276, 277, 292, 298, 301, 318, 357, 365, 396, 430, 434, 434, 645, 649, 662, 679, 696, 769], "ζ = 1/2*": [76, 81, 94, 101, 107, 123, 132, 133, 134, 141, 149, 155, 237, 272, 289, 292, 315, 336, 345, 372, 403, 415, 439, 456, 629, 641, 665, 668, 716, 754], "ζ = 1": [-83, 89, 89, 91, 91, 91, 125, 125, 146, 162, 237, 237, 243, 243, 265, 311, 328, 328, 367, 367, 393, 393, 451, 465, 636, 636, 636, 671, 720, 754]}, "(ζ, ζ, ζ)": {"ζ = 0": [-100, -94, -94, 0, 0, 0, 113, 114, 120, 120, 121, 138, 276, 277, 292, 298, 300, 320, 357, 362, 399, 430, 434, 434, 645, 647, 662, 679, 697, 769], "ζ = 1/4*": [50, 60, 61, 72, 77, 105, 107, 113, 114, 125, 127, 140, 257, 285, 286, 304, 306, 308, 357, 359, 417, 423, 426, 442, 643, 647, 671, 685, 705, 767], "ζ = 1/2": [84, 84, 93, 103, 104, 126, 135, 137, 146, 154, 168, 171, 206, 280, 282, 292, 312, 320, 357, 363, 411, 415, 437, 448, 641, 646, 679, 690, 715, 763]}}, "density_of_states": {"bin_width_cm-1": 40, "percent_of_modes": [0, 3, 17, 14, 4, 3, 6, 9, 7, 5, 6, 5, 0, 0, 0, 2, 9, 5, 3, 1], "percent_imaginary": 1.1}, "mean_frequency_cm-1": null, "zero_point_energy_meV_per_atom": null, "vibrational_entropy_J_per_K_mol_atoms": null, "isochoric_heat_capacity_J_per_K_mol_atoms": null}, "structure": {"cell": {"a": 7.925}, "sites": [["Sr", "8c", 0.25, 0.25, 0.25], ["V", "4a", 0, 0, 0], ["W", "4b", 0.5, 0.5, 0.5], ["O", "24e", 0.2569, 0, 0]], "relaxed_in": "r²SCAN+U (U = 1 eV on V and 3 eV on W)", "starting_structure": "a calculated one from the Materials Project"}, "ground_state": {"method": "r²SCAN+U", "program": "our DFT code", "energy_above_hull_meV_per_atom": 0, "magnetic_order": "antiferromagnetic"}, "notes_on_the_results": {"notes": ["There are imaginary modes at 3 of the 4 wavevectors that were calculated. The lowest calculated mode is 100i cm⁻¹ at Γ. It has 100% of its kinetic energy on O. O moves furthest. So the crystal would distort at 0 K, unless zero-point motion prevents it. Heat can make such a structure stable, which harmonic phonons can't show.", "The optical frequencies at Γ are without the shift of the longitudinal modes, which takes none above the highest.", "The sums over the modes don't count as values, since they need every mode to be real. With every imaginary mode, which is 1.1% of all, taken as a real one of the same size, the sums over the zone give a mean frequency of 323 cm⁻¹, a zero-point energy of 60.1 meV per atom, and at 298 K an entropy of 23.2 and a heat capacity of 19.8 J/(K·mol of atoms). The lowest gap in the spectrum runs from 465 to 629 cm⁻¹.", "The forces are those of its calculated antiferromagnetic order at 0 K.", "The remaining notes are on the crystal's structure and ground state.", "The lowest calculated mixture of competing phases rests on the fitted energy of W, with which that metal's compounds are usually off by 0.1 eV for each of its atoms, and seldom by over 0.3. Alloys and other metal-rich compounds of W are left out in r²SCAN+U, and one of them might lower the mixture."]}, "run_times": {"this_property": ["Our DFT code, r²SCAN+U single point, 30 runs (spin-polarised): from 22 s (20 atoms, 256 k-points) to 3.9 min (40 atoms, 128 k-points) on 16 vCPUs (Intel Xeon), summing to 63 min.", "Our DFT code, PBEsol+U single point, 3 runs (20 atoms, spin-polarised): from 24 s (36 k-points) to 52 s (256 k-points) on 4 vCPUs (Intel Xeon), summing to 1.7 min.", "Our DFT code, PBEsol+U relaxation (20 atoms, 72 k-points, spin-polarised, 5 steps): 31 s on 16 vCPUs (Intel Xeon).", "Our DFT code, PBEsol+U single point with band energies, 2 runs (20 atoms, 150 k-points, spin-polarised): 15 s (bands at 35 k-points) and 20 s (bands at 80 k-points) on 16 vCPUs (Intel Xeon).", "Our DFT code, PBEsol+U single point with band energies (20 atoms, 150 k-points, bands at 7 k-points, spin-polarised): 27 s on 4 vCPUs (Intel Xeon).", "Our DFT code, PBEsol+U DFPT permittivity and Born charges with their ground state (20 atoms, 96 k-points, 1,440-point k-mesh for the field's response in a reduced basis, spin-polarised): 5.4 min on 16 vCPUs (Intel Xeon).", "phonopy, phonon spectrum and thermal properties from given force constants (10 atoms): 4 s on 4 vCPUs (AMD EPYC).", "phonopy, phonon density of states from given force constants (10 atoms): 3 s on 4 vCPUs (AMD EPYC).", "phonopy, phonon dispersion from given force constants (10 atoms): 2 s on 4 vCPUs (AMD EPYC).", "Together these used 19 vCPU-hours."]}}